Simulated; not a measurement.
{"formula": "V2MnIr2CuAl2", "space_group": "P-4m2", "property": "altermagnetism and spin splitting", "method": {"name": "r²SCAN", "program": "dft", "known_error": "Its classing of a given order agreed with a second analysis for all 137 antiferromagnets in our tests, so it is as sure as the calculated order and structure."}, "notes": ["In the calculated order, spins are opposed in all of the Mn–Mn pairs at 4.24 Å and in none at 5.97 Å. The real crystal's pattern can be another.", "The values leave out spin–orbit coupling.", "The remaining notes are on the crystal's structure and ground state.", "r²SCAN can give a metal moments that are too large, or that the real one lacks, and can choose the wrong order."], "values": {"is_altermagnet": false, "largest_spin_moment_within_a_sphere_μB": 3.23}, "structure": {"cell": {"a": 4.236, "c": 5.968}, "sites": [["V", "2g", 0, 0.5, 0.2452], ["Mn", "1a", 0, 0, 0], ["Ir", "1b", 0.5, 0.5, 0], ["Ir", "1d", 0, 0, 0.5], ["Cu", "1c", 0.5, 0.5, 0.5], ["Al", "2g", 0, 0.5, 0.7424]], "relaxed_in": "r²SCAN", "starting_structure": "a calculated one from the Open Quantum Materials Database"}, "ground_state": {"method": "r²SCAN", "program": "dft", "energy_above_hull_meV_per_atom": 88, "magnetic_order": "antiferromagnetic"}, "notes_on_the_results": {"notes": ["It isn't an altermagnet, since a translation takes one spin's atoms to the other's, which makes the two spins' bands the same at every k-point. None of the orders that were searched is one."]}}